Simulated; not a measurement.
{"formula": "Sr2BiHfO6", "space_group": "P2_1/c", "property": "band gap", "method": {"name": "HSE06, without phonons or spin–orbit coupling", "program": "dft", "known_error": "In our tests HSE06 left no gap in two magnets that are measured to have one of about 1 eV or more."}, "notes": ["The calculation keeps the crystal's symmetry, so it could miss a gap that needs orbitals or charges to order, or atoms to pair.", "The remaining notes are on the crystal's structure and ground state.", "Without a U, r²SCAN can turn an insulating oxide or halide with moments into a metal.", "r²SCAN can give a metal moments that are too large, or that the real one lacks, and can choose the wrong order."], "caution": "Some of these results are doubtful; see the notes after them.", "values": {"band_gap_eV": 0.0, "sizes_of_the_largest_moments_within_atomic_spheres_μB": {"Bi": 0.14, "O": 0.13}}, "structure": {"cell": {"a": 5.859, "b": 5.971, "c": 10.186, "beta": 125.04}, "sites": [["Sr", "4e", 0.2598, 0.0427, 0.7496], ["Bi", "2a", 0, 0, 0], ["Hf", "2d", 0.5, 0, 0.5], ["O", "4e", 0.1698, 0.0303, 0.2596], ["O", "4e", 0.2609, 0.6982, 0.0456], ["O", "4e", 0.3534, 0.2163, 0.0494]], "relaxed_in": "r²SCAN", "starting_structure": "a calculated one from the Alexandria database"}, "ground_state": {"method": "r²SCAN", "program": "dft", "energy_above_hull_meV_per_atom": 62, "band_gap_eV": 0.0, "band_gap_with_spin_orbit_eV": 0.0, "magnetic_order": "ferromagnetic", "kind_of_order_is_decided_in_this_method": false}, "notes_on_the_results": {"notes": ["It isn't counted as a half-metal in HSE06: the minority spin has a gap of 2.09 eV, but the Fermi level lies at or beyond its upper edge.", "HSE06's run for the gap ends with other moments than the ground state's: the net moment per formula unit goes from 0.32 to 0.98 μB.", "The remaining notes are on the crystal's structure and ground state.", "The magnetic order is undecided, since no order with opposed spins was tried.", "By the formula's charges, its Bi has a partly filled s shell, so in the real crystal those ions may split into two valences, and have no moments. In our tests the lowest forms of BaBiO₃, SrBiO₃ and BiO₂ had two Bi sites and no moments."]}, "run_times": {"this_property": ["HSE06 single point with band energies (20 atoms, 60 k-points, bands at 6 k-points, spin-polarised): 1.8 min on 16 vCPUs (AMD EPYC)."]}}